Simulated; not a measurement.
{"formula": "Ba3Pd4Bi2Sb2", "space_group": "P-3m1", "property": "optical response and colour of a metal", "method": {"name": "r²SCAN+rVV10", "program": "dft", "known_error": "In our tests on 21 metals, its reflectance near 633 nm missed the measured one by 4 percentage points in the median, but by 19 to 28 in copper, TiN and AuAl₂, and in an earlier test by 38 in VN."}, "notes": ["The spectrum is that of independent particles, without local fields or spin–orbit coupling. The free electrons' damping isn't calculated, but taken as 0.1 eV. The transitions between bands are smeared by 0.1 eV, and their lifetimes, which would smooth peaks and dips, are left out.", "A reflectance is a flat surface's at normal incidence, and the colour is that of its mirror reflection in daylight. They and ε are means over polarisations. The film is free-standing and has that mean ε, and the sunlight is AM1.5G. The sphere is far smaller than the wavelength, and a value for a range is a mean over photon energy.", "The lowest plasmon is taken as the first energy at which ε₁ rises through zero with an ε₂ under 2, or under 5 if that zero is sharp. The strongest peak of energy loss can lie far higher. Over 8 eV ε₁ often grazes zero, so the plasmon can be many eV wide, and another zero could have counted. Its energy hasn't been tested against measurement."], "values": {"unscreened_plasma_energy_of_free_electrons_eV": 3.69, "least_unscreened_plasma_energy_over_polarisations_eV": 0.39, "polarisation_of_plasmon_and_onset": "across c", "lowest_plasmon_eV": 10.71, "interband_onset_eV": null, "reflectance_percent": {"450 nm": 38, "550 nm": 42, "633 nm": 46, "650 nm": 45}, "permittivity_at_633_nm": {"ε1": 0.33, "ε2": 12}, "interband_ε2": {"0.5 eV": 17, "0.75 eV": 27, "1 eV": 17, "1.25 eV": 10, "1.5 eV": 11, "2 eV": 12, "3 eV": 5.2, "5 eV": 7.0}, "colour_CIELAB": {"L*": 72, "a*": 0, "b*": 7, "C*": 7}, "sunlight_absorbed_by_an_opaque_piece_percent": 51, "daylight_through_a_10_nm_film_percent": 43, "width_of_hyperbolic_range_eV": 0.2, "absorption_of_a_small_sphere_in_water_um2_per_um3": {"400 to 700 nm": 29, "700 to 1350 nm": 8.2}, "mean_interband_ε2_from_800_to_2500_nm": 17}, "structure": {"cell": {"a": 4.607, "c": 17.605}, "sites": [["Ba", "1a", 0, 0, 0], ["Ba", "2c", 0, 0, 0.267], ["Pd", "2d", "1/3", "2/3", 0.1375], ["Pd", "2d", "1/3", "2/3", 0.5576], ["Bi", "2d", "1/3", "2/3", 0.4074], ["Sb", "2d", "1/3", "2/3", 0.8624]], "relaxed_in": "r²SCAN+rVV10", "starting_structure": "a calculated one from the Alexandria database"}, "ground_state": {"method": "r²SCAN+rVV10", "program": "dft", "energy_above_hull_meV_per_atom": 95, "magnetic_order": "none"}, "notes_on_the_results": {"notes": ["The free electrons' plasma energy is 3.69 eV (4.5 across c and 0.4 along c). The plasmon is given for light polarised across c, where the crystal conducts best. That polarisation's ε₁ first rises through zero at 3.01 eV, but with an ε₂ of 3.5 that is too damped to count as a plasmon. With such a loss a zero counts only if its width is under a fifth of its energy, and this one's width is 0.80 eV. The lowest zero that is sharp, or has little loss, is the plasmon at 10.71 eV.", "Up to 8 eV, the mean ε₂ of the transitions between bands has local peaks of 29 at 0.8 eV and 7.7 at 4.6 eV. For light polarised across c, the ε₂ of the transitions between bands is already over 1 at 0.3 eV, the lowest energy that is looked at, so no onset is given. A clear window, in which it stays under 1 just above the plasmon, is looked for only where the plasmon lies under 5 eV.", "At 633 nm, by axis, ε is −0.80 + 12i across c and 2.6 + 14i along c.", "Between 0.5 and 5 eV, a small sphere of it in water absorbs with its most prominent peak at 2.81 eV, where its cross-section for each volume is 43 μm² per μm³ and ε is −1.5 + 4.5i for the polarisation that absorbs most. By 5 eV that cross-section has risen further, to 61. The sphere's plasmon needs ε₁ near −3.5 and a small ε₂.", "From 1.01 eV to 1.21 eV the crystal is hyperbolic: ε₁ is negative for one polarisation and positive for another, and in both larger in size than ε₂. The loss matters least at 1.12 eV, where ε is −18 + 15i across c and 15 + 6.5i along c. Its lower end is set by the negative ε₁, and just beyond it ε is −24 + 24i across c. Its upper end is set by the negative ε₁, and just beyond it ε is −12 + 12i across c."]}, "run_times": {"this_property": ["r²SCAN+rVV10 single point with independent-particle optics (11 atoms, 225 k-points, 207 bands, k·p interpolation between the k-points): 4.4 min on 4 vCPUs (Intel Xeon)."]}}